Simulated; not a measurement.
{"formula": "La3Ir4Sn4", "space_group": "I-43m", "property": "magnetic moments under pressure", "method": {"name": "r²SCAN, from cells of slightly less and more volume with the shape and atoms relaxed, at 0 K", "program": "dft", "known_error": "In our tests of r²SCAN on three strongly magnetic metals, the net moment's fall with pressure was within 12% of the measured one in two of them, but three times too small in YFe₂, and in 29 crystals whose d ln m/d ln V was 1 or more, another meta-GGA found no magnetic order in half, and typically differed by a factor of two in the rest."}, "notes": ["The values leave out spin–orbit coupling."], "caution": "The crystal's structure or ground state is in some doubt; see the notes after the results.", "structure": {"cell": {"a": 8.071}, "sites": [["La", "6b", 0, 0.5, 0.5], ["Ir", "8c", 0.1235, 0.1235, 0.1235], ["Sn", "8c", 0.305, 0.305, 0.305]], "relaxed_in": "r²SCAN", "starting_structure": "a guess, made by putting other elements into a structure that a learned potential had relaxed, and scaling its cell"}, "values": {"log_moment_slope_with_log_volume": 0.33, "hydrostatic_bulk_modulus_GPa": 123}, "ground_state": {"method": "r²SCAN", "program": "dft", "energy_above_hull_meV_per_atom": 137, "magnetic_order": "ferromagnetic", "kind_of_order_is_decided_in_this_method": false}, "notes_on_the_results": {"notes": ["With 2% less and more volume (steps of 0.02 in ln V), and the shape and atoms relaxed, in the same magnetic order, the pressure changes by +2.57 and −2.34 GPa, which is a bulk modulus of 123 GPa.", "The integral of the spin density's size, which is 0.11 μB per atom, changes by −0.70% when squeezed and by +0.63% when stretched, so d ln m/d ln V is 0.33. The net moment changes by −0.003 and +0.002 μB per formula unit.", "The remaining notes are on the crystal's structure and ground state.", "DFT often gives a metal weak moments that the real one lacks, so this one's may not be real.", "Spin–orbit coupling takes the ground state's density of states at the Fermi level from 0.16 to 0.22 per eV per atom."]}, "run_times": {"this_property": ["r²SCAN relaxation in a fixed cell, 3 runs (11 atoms, 7×7×7 k-mesh, spin-polarised): from 16 s (1 step) to 27 s (3 steps) on 16 vCPUs (AMD EPYC), summing to 62 s."]}}